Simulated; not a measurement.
{"formula": "BaTa2O6", "space_group": "Pmma", "property": "phonon spectrum", "method": {"name": "harmonic phonons by finite displacements in r²SCAN", "program": "Our DFT code for the forces and phonopy 4.13 for the dynamical matrices, with our own scripts for the force constants, their interpolation and the sums", "known_error": "In our tests of r²SCAN, 11 of 136 crystals with a measured structure had an imaginary mode, and in 7 crystals whose lowest mode was at 20i to 73i cm⁻¹, VASP's lay within 9 cm⁻¹ of it. Those tests had phonopy's usual interpolation, and not this one, which hasn't been tested against measurement. It's least sure for the softest sound waves, which it can make too stiff or too soft, above all in layers, chains or molecules."}, "notes": ["The force constants are from frozen waves at 8 distinct wavevectors, on a superlattice that is at least 7 Å across.", "The LO–TO splitting is from Born charges and ε∞ found by perturbation theory in our DFT code with r²SCAN.", "The optical frequencies at Γ are without the shift of the longitudinal modes.", "The zone's boundary is listed only where a wave doubles the cell.", "A negative frequency is an imaginary one.", "Wavevectors q are in the reciprocal axes of the conventional cell.", "The values leave out spin–orbit coupling.", "The remaining notes are on the crystal's structure and ground state.", "In a wide-gap oxide of Ti, V, Nb, Ta, Mo or W, the gap in r²SCAN is typically 0 to 15% below the measured edge of absorption, by our tests."], "caution": "Some of these results are doubtful; see the notes after them.", "values": {"has_imaginary_modes": true, "most_imaginary_frequency_cm-1": -102, "most_imaginary_at": "q = (0, 1/2, 1/2)", "highest_frequency_cm-1": 962, "optical_frequencies_at_gamma_cm-1": [-45, -36, -32, 15, 20, 49, 56, 58, 60, 73, 86, 103, 120, 128, 147, 154, 182, 201, 207, 207, 212, 249, 253, 257, 260, 284, 285, 292, 307, 315, 321, 325, 340, 347, 408, 408, 478, 479, 513, 513, 513, 540, 551, 563, 567, 583, 631, 636, 796, 873, 879], "highest_longitudinal_frequency_at_gamma_cm-1": 922, "frequencies_at_zone_boundary_cm-1": {"q = (0, 1/2, 1/2)": [-102, -79, 35, 46, 52, 63, 68, 94, 101, 114, 116, 128, 139, 152, 173, 179, 179, 205, 212, 213, 224, 226, 228, 264, 269, 282, 286, 287, 293, 327, 359, 387, 397, 410, 418, 420, 431, 435, 448, 466, 483, 498, 508, 522, 573, 594, 602, 605, 651, 658, 891, 902, 958, 962], "q = (1/2, 1/2, 1/2)": [-95, -95, 38, 38, 63, 63, 74, 74, 106, 106, 132, 132, 134, 134, 188, 188, 197, 197, 204, 204, 221, 221, 245, 245, 273, 273, 287, 287, 313, 313, 370, 370, 413, 413, 426, 426, 442, 442, 444, 444, 483, 483, 517, 517, 582, 582, 606, 606, 654, 654, 896, 896, 960, 960], "q = (0, 1/2, 0)": [-61, -48, 33, 48, 50, 51, 55, 79, 93, 104, 110, 116, 132, 135, 161, 167, 188, 191, 192, 212, 216, 226, 239, 258, 262, 267, 294, 307, 324, 362, 367, 382, 392, 397, 398, 421, 428, 439, 444, 452, 453, 478, 480, 493, 575, 594, 595, 615, 651, 657, 916, 923, 937, 943], "q = (1/2, 1/2, 0)": [-57, -57, 35, 35, 56, 56, 72, 72, 99, 99, 111, 111, 126, 126, 174, 174, 187, 187, 210, 210, 216, 216, 248, 248, 264, 264, 302, 302, 347, 347, 362, 362, 396, 396, 426, 426, 441, 441, 441, 441, 468, 468, 476, 476, 583, 583, 607, 607, 655, 655, 919, 919, 940, 940], "q = (0, 0, 1/2)": [-38, -37, -36, 18, 24, 38, 43, 60, 64, 70, 72, 78, 96, 101, 106, 131, 159, 171, 173, 174, 181, 185, 195, 208, 216, 234, 258, 261, 296, 302, 302, 309, 315, 324, 324, 336, 381, 414, 451, 489, 517, 532, 537, 543, 551, 554, 556, 578, 635, 643, 714, 778, 904, 910], "q = (1/2, 0, 1/2)": [-38, -38, 20, 20, 22, 22, 55, 55, 64, 64, 72, 72, 92, 92, 128, 128, 165, 165, 173, 173, 174, 174, 213, 213, 214, 214, 280, 280, 295, 295, 301, 301, 316, 316, 328, 328, 397, 397, 495, 495, 508, 508, 535, 535, 555, 555, 573, 573, 624, 624, 752, 752, 907, 907], "q = (1/2, 0, 0)": [-35, -35, 4, 4, 14, 14, 55, 55, 70, 70, 70, 70, 81, 81, 107, 107, 130, 130, 176, 176, 201, 201, 218, 218, 253, 253, 273, 273, 290, 290, 312, 312, 317, 317, 323, 323, 377, 377, 487, 487, 503, 503, 524, 524, 535, 535, 562, 562, 613, 613, 788, 788, 877, 877]}, "dispersion_cm-1": {"(ζ, 0, 0)": {"ζ = 0": [-36, -32, -26, 0, 0, 0, 15, 20, 56, 58, 60, 73, 84, 86, 103, 120, 147, 154, 168, 182, 201, 207, 212, 218, 249, 257, 260, 284, 285, 292, 302, 307, 315, 321, 325, 340, 347, 408, 477, 478, 511, 513, 513, 513, 540, 551, 563, 567, 583, 631, 781, 796, 873, 880], "ζ = 1/4*": [-36, -33, -21, 9, 11, 18, 41, 46, 55, 57, 65, 73, 82, 88, 99, 121, 139, 141, 171, 180, 201, 204, 215, 219, 250, 258, 263, 279, 288, 292, 305, 311, 316, 320, 320, 335, 357, 397, 481, 484, 503, 510, 516, 522, 534, 551, 556, 566, 595, 626, 783, 794, 874, 879], "ζ = 1/2": [-35, -35, 4, 4, 14, 14, 55, 55, 70, 70, 70, 70, 81, 81, 107, 107, 130, 130, 176, 176, 201, 201, 218, 218, 253, 253, 273, 273, 290, 290, 312, 312, 317, 317, 323, 323, 377, 377, 487, 487, 503, 503, 524, 524, 535, 535, 562, 562, 613, 613, 788, 788, 877, 877]}, "(0, ζ, 0)": {"ζ = 0": [-45, -36, -32, 0, 0, 0, 20, 49, 56, 58, 60, 73, 78, 103, 120, 128, 147, 154, 182, 201, 207, 207, 212, 249, 253, 257, 260, 278, 285, 292, 307, 315, 321, 325, 339, 347, 405, 408, 408, 478, 479, 513, 513, 513, 540, 551, 563, 583, 631, 636, 796, 852, 873, 879], "ζ = 1/4*": [28, 40, 41, 43, 52, 71, 72, 83, 104, 117, 120, 132, 134, 162, 164, 173, 174, 178, 182, 185, 196, 204, 210, 219, 229, 245, 253, 258, 311, 334, 339, 344, 348, 386, 393, 406, 406, 415, 423, 468, 470, 493, 504, 520, 575, 583, 593, 610, 621, 637, 863, 886, 898, 903], "ζ = 1/2": [-61, -48, 33, 48, 50, 51, 55, 79, 93, 104, 110, 116, 132, 135, 161, 167, 188, 191, 192, 212, 216, 226, 239, 258, 262, 267, 294, 307, 324, 362, 367, 382, 392, 397, 398, 421, 428, 439, 444, 452, 453, 478, 480, 493, 575, 594, 595, 615, 651, 657, 916, 923, 937, 943]}, "(0, 0, ζ)": {"ζ = 0": [-45, -36, -32, 0, 0, 0, 15, 20, 49, 56, 58, 73, 86, 93, 105, 120, 128, 147, 154, 198, 201, 207, 207, 249, 253, 257, 260, 274, 284, 285, 292, 307, 316, 321, 325, 340, 408, 408, 456, 478, 479, 513, 513, 540, 551, 551, 567, 583, 631, 636, 707, 796, 879, 922], "ζ = 1/4*": [-36, -36, -13, 14, 19, 24, 51, 54, 61, 67, 68, 72, 86, 104, 108, 132, 142, 169, 170, 175, 184, 194, 213, 221, 236, 243, 262, 273, 282, 288, 304, 311, 315, 318, 328, 338, 393, 411, 453, 485, 511, 514, 520, 545, 547, 553, 564, 580, 633, 639, 710, 785, 893, 916], "ζ = 1/2": [-38, -37, -36, 18, 24, 38, 43, 60, 64, 70, 72, 78, 96, 101, 106, 131, 159, 171, 173, 174, 181, 185, 195, 208, 216, 234, 258, 261, 296, 302, 302, 309, 315, 324, 324, 336, 381, 414, 451, 489, 517, 532, 537, 543, 551, 554, 556, 578, 635, 643, 714, 778, 904, 910]}}, "density_of_states": {"bin_width_cm-1": 50, "percent_of_modes": [6, 11, 9, 9, 11, 7, 5, 6, 6, 6, 5, 5, 5, 1, 0, 1, 1, 2, 3, 0], "percent_imaginary": 1.7}, "mean_frequency_cm-1": null, "zero_point_energy_meV_per_atom": null, "vibrational_entropy_J_per_K_mol_atoms": null, "isochoric_heat_capacity_J_per_K_mol_atoms": null}, "structure": {"cell": {"a": 10.467, "b": 3.922, "c": 6.194}, "sites": [["Ba", "2e", 0.25, 0, 0.1848], ["Ta", "4j", 0.0759, 0.5, 0.7151], ["O", "2b", 0, 0.5, 0], ["O", "2f", 0.25, 0.5, 0.8377], ["O", "4i", 0.0815, 0, 0.7205], ["O", "4j", 0.1083, 0.5, 0.3975]], "relaxed_in": "r²SCAN", "starting_structure": "a calculated one from the Open Quantum Materials Database"}, "ground_state": {"method": "r²SCAN", "program": "our DFT code", "energy_above_hull_meV_per_atom": 24, "magnetic_order": "none"}, "notes_on_the_results": {"notes": ["For the interpolation, each force constant, apart from the dipoles' part, which is summed by Ewald's method, is shared among its pair's periodic images, with weights that fall as the seventh power of their distance, and the shares are then adjusted to meet Born and Huang's conditions of rotational invariance and zero stress. That leaves the modes at the superlattice's own wavevectors as they were calculated.", "There are imaginary modes at 8 of the 8 wavevectors that were calculated. The lowest calculated mode is 102i cm⁻¹ at q = (0, 1/2, 1/2). It has 87% of its kinetic energy on O and 12% on Ba. O moves furthest. So the crystal would distort at 0 K, unless zero-point motion prevents it. Heat can make such a structure stable, which harmonic phonons can't show.", "The sums over the modes don't count as values, since they need every mode to be real. With every imaginary mode, which is 1.7% of all, taken as a real one of the same size, the sums over the zone give a mean frequency of 328 cm⁻¹, a zero-point energy of 61.0 meV per atom, and at 298 K an entropy of 24.9 and a heat capacity of 19.6 J/(K·mol of atoms). The lowest gap in the spectrum runs from 658 to 707 cm⁻¹.", "The dispersion's lines are in the reciprocal axes of the conventional cell, and run from Γ up to the wave that doubles the primitive cell. A point with * is interpolated, which is least sure for the lowest branches, and can make a real mode imaginary, or an imaginary one real. At ζ = 0 the longitudinal modes have their shift for that direction. On a superlattice under 10 Å across, a low mode with * can be off by half or more, as one was in our test of HfVGe.", "The remaining notes are on the crystal's structure and ground state.", "The crystal lies 24 meV per atom above another structure of this formula, one built by analogy with a form of BaNb₂O₆, in space group Pbam."]}, "run_times": {"this_property": ["Our DFT code, r²SCAN single point, 21 runs (18 atoms, 64 k-points): 19 to 35 s each on 4 vCPUs (AMD EPYC), summing to 11 min.", "Our DFT code, r²SCAN single point, 63 runs (36 atoms, 32 k-points): 11 to 23 s each on 16 vCPUs (AMD EPYC), summing to 18 min.", "Our DFT code, r²SCAN DFPT permittivity and Born charges with their ground state (18 atoms, 40 k-points, further k-points of its own for the field's response): 27 s on 16 vCPUs (AMD EPYC).", "phonopy, phonon spectrum and thermal properties from given force constants (18 atoms): 6 s on 4 vCPUs (AMD EPYC).", "phonopy, phonon spectrum and thermal properties from given force constants (18 atoms): 34 s on 1 vCPU (Intel Xeon).", "phonopy, phonon density of states from given force constants (18 atoms): 7 s on 1 vCPU (Intel Xeon).", "phonopy, phonon dispersion from given force constants (18 atoms): 1 s on 1 vCPU (Intel Xeon).", "Together these used 5.6 vCPU-hours."]}}